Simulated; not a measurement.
{"formula": "Hf3ZrRh2", "space_group": "P4mm", "property": "Bader charges", "method": {"name": "r²SCAN, with Bader's analysis of the density", "program": "our DFT code", "known_error": "In our tests on over 100 crystals, our DFT code's and VASP's mean charges of an element differed by 0.01 e in the median, and by about 0.3 e at most, in perchlorates, where our DFT code's match a calculation with all the electrons."}, "notes": ["A Bader charge is not an oxidation state: in a salt it's usually smaller, and in an alloy it also counts how the atoms share the space.", "Our own script averages the atoms' charges, and gives any maximum of the density on a bond between two like atoms of a non-metal or metalloid to those atoms.", "Electrons between the atoms, as in an electride, count as an atom's unless the density has a maximum there.", "The values leave out spin–orbit coupling."], "caution": "Some of these results are doubtful; see the notes after them.", "structure": {"cell": {"a": 3.26, "c": 10.583}, "sites": [["Hf", "1a", 0, 0, 0], ["Hf", "1a", 0, 0, 0.3084], ["Hf", "1b", 0.5, 0.5, 0.4967], ["Zr", "1b", 0.5, 0.5, 0.8088], ["Rh", "1a", 0, 0, 0.6494], ["Rh", "1b", 0.5, 0.5, 0.1528]], "relaxed_in": "r²SCAN", "starting_structure": "a calculated one from the Open Quantum Materials Database"}, "values": {"mean_charges_e": {"Hf": null, "Zr": null, "Rh": -1.63}, "mean_basin_volumes_Å3": {"Hf": 16.6, "Zr": 16.2, "Rh": 22.2}, "electrons_outside_the_atoms_per_formula_unit": null}, "ground_state": {"method": "r²SCAN", "program": "our DFT code", "energy_above_hull_meV_per_atom": 10, "magnetic_order": "none"}, "notes_on_the_results": {"notes": ["The density has maxima away from the nuclei, whose 0.43 electrons per formula unit belong to no atom.", "Some are so faint that a small change of the density could remove them. Hf has +0.90 e with them and about +0.79 without and Zr has +0.99 e with them and about +0.89 without, so these charges are not settled."]}, "run_times": {"this_property": ["Our DFT code, r²SCAN single point with Bader charges (6 atoms, 768 k-points): 51 s on 4 vCPUs (AMD EPYC)."]}}